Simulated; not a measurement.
{"formula": "LaFeNiAs2", "space_group": "I-4m2", "property": "orbital make-up of the electronic states", "method": {"name": "r²SCAN, with Löwdin's projections of the states", "program": "our DFT code", "known_error": "In our tests on 61 crystals, our DFT code and VASP agreed within 0.05 eV on a centre and 1 point on a share nine times in ten, but another choice of orbitals often changes a share by 10 to 60% of itself, and typically moves a centre by 0.1 eV, or by 0.3 for an early metal's d and 0.7 for a metal's p."}, "notes": ["Our DFT code projects the states on free atoms' orbitals, made orthogonal by Löwdin's method, and our own script averages over energy, so counts and shares are approximate.", "A shell's centre is the mean energy of the middle 80% of its filled states, over all its element's atoms, and its marks are the means around their 10% and 90% points. Its count includes its share of the bonds, so a formally empty shell has one too.", "Energies are from the Fermi level, and states are counted down to −12 eV, or −17 for La 5d, As 4s and As 4p. A shell may have gaps between its marks, so its centre is a mean and needn't be a level. Weight in a distant band can pull a mark far out, and the centre too.", "Densities of states are of both spins, and are converged to about 5%, except beside narrow peaks and in dips. Those at the Fermi level are averaged over about 0.1 eV, so beside a steep edge they take in its tail.", "The rest of the states lies in shells that aren't named, such as most elements' outer s, or in no orbital, as between the atoms. Most metals' empty p shells aren't projected on, so their neighbours' counts and shares take in part of that weight.", "The d shell of La is wide enough to take in part of the neighbours' states, so its weight in the filled states and at the Fermi level can be too high.", "The f shell of La is empty in the free atom, so its count is mixed in from other states, and its weight in the filled states and at the Fermi level depends much on the projection.", "The remaining notes are on the crystal's structure and ground state.", "r²SCAN puts the magnetic metals Cr, Fe and Co too low in energy beside many of their compounds, so one that has been made can seem unstable, most of all where that element is among its competing phases.", "r²SCAN can give a metal moments that are too large, or that the real one lacks, and can choose the wrong order."], "values": {"filled_shells": {"La 5d": {"electrons_per_atom": 2.2, "centre_eV": null, "lower_mark_eV": null, "upper_mark_eV": -0.4}, "La 4f": {"electrons_per_atom": 0.2, "centre_eV": -1.81, "lower_mark_eV": -5.2, "upper_mark_eV": -0.2}, "Fe 3d": {"electrons_per_atom": 6.7, "centre_eV": -2.82, "lower_mark_eV": -4.7, "upper_mark_eV": -0.7}, "Ni 3d": {"electrons_per_atom": 8.9, "centre_eV": -1.94, "lower_mark_eV": -3.8, "upper_mark_eV": -0.7}, "As 4s": {"electrons_per_atom": 1.6, "centre_eV": -11.78, "lower_mark_eV": -12.5, "upper_mark_eV": -8.2}, "As 4p": {"electrons_per_atom": 3.8, "centre_eV": -3.98, "lower_mark_eV": -5.8, "upper_mark_eV": -1.2}}, "states_at_the_fermi_level_per_eV_per_atom": 0.55, "mean_states_per_eV_per_atom_in_ranges_from_the_fermi_level": {"−1.5 to 0 eV": 0.89, "−0.3 to 0 eV": 0.6, "0 to 0.3 eV": 0.4, "0 to 1.5 eV": 0.63}, "shares_at_the_fermi_level_percent": {"Fe 3d": 29, "La 5d": 20, "Ni 3d": 20, "As 4p": 18, "La 4f": 4, "As 4s": 2, "the rest": 6}, "states_at_the_fermi_level_per_eV_per_atom_of_its_element": {"La 5d": 0.56, "La 4f": 0.12, "Fe 3d": 0.8, "Ni 3d": 0.54, "As 4s": 0.023, "As 4p": 0.25}}, "structure": {"cell": {"a": 4.012, "c": 11.307}, "sites": [["La", "2a", 0, 0, 0], ["Fe", "2c", 0, 0.5, 0.25], ["Ni", "2d", 0, 0.5, 0.75], ["As", "4e", 0, 0, 0.361]], "relaxed_in": "r²SCAN", "starting_structure": "a calculated one from the Alexandria database"}, "ground_state": {"method": "r²SCAN", "program": "our DFT code", "energy_above_hull_meV_per_atom": 46, "magnetic_order": "antiferromagnetic"}, "repeats": [{"of": "the analysis of the shells", "report": ["Where the record gives no value, any figure that this repeat has for it isn't a value either.", "Our own script projected VASP's r²SCAN states of our DFT code's structure on free atoms' orbitals, made orthogonal by Löwdin's method, so counts and shares are approximate.", "Filled states per atom, of the shells that this analysis covers, with their centre, and in brackets their mean energies around the 10% and the 90% mark: La 5d, 2.2 electrons at −2.89 eV (−9.04 to −0.37); La 4f, 0.2 electrons at −1.86 eV (−5.23 to −0.17); Fe 3d, 6.7 electrons at −2.81 eV (−4.70 to −0.69); Ni 3d, 8.9 electrons at −1.94 eV (−3.76 to −0.74); As 4s, 1.6 electrons at −11.79 eV (−12.50 to −8.46); As 4p, 3.8 electrons at −3.98 eV (−5.76 to −1.24).", "Energies are from the Fermi level, and states are counted down to −12 eV, or −17 for La 5d, As 4s and As 4p. A shell may have gaps between its marks, and a little weight in a distant band can pull either one far out. The d shell of La is wide enough to take in part of its neighbours' states, so its count can be too high. The f shell of La is empty in the free atom, so what is counted in it is mixed in from other states, and depends much on the projection."]}, {"of": "the analysis of the Fermi level", "report": ["Where the record gives no value, any figure that this repeat has for it isn't a value either.", "Our own script projected VASP's r²SCAN states of our DFT code's structure on free atoms' orbitals, made orthogonal by Löwdin's method, so counts and shares are approximate.", "States at the Fermi level, per eV and per atom of each element: La 5d 0.548, La 4f 0.121, Fe 3d 0.793, Ni 3d 0.529, As 4s 0.022 and As 4p 0.241. So the states there are 20% La 5d, 4% La 4f, 30% Fe 3d, 20% Ni 3d, 2% As 4s, 18% As 4p and 6% in other orbitals. The d shell of La is wide enough to take in part of its neighbours' states, so its share can be too high. The f shell of La is empty in the free atom, so its share depends much on the projection.", "All the states, of both spins, per eV and atom: 0.537 at the Fermi level. Below it they average 0.599 over 0.3 eV and 0.895 over 1.5 eV, and above it 0.390 and 0.629.", "Within 1.5 eV of the Fermi level, and averaged over about 0.1 eV, that density is highest (1.83) at −1.15 eV, and stays above half of that from −1.33 to −0.98 eV. It is lowest (0.34) at +0.15 eV."]}], "notes_on_the_results": {"notes": ["Part of La 5d lies far down, among the s bands, which pull its lower mark down to −9.2 eV, and can pull its centre too, which comes out at −2.92 eV, so neither is given as a value.", "Within 1.5 eV of the Fermi level the density of states, per eV and atom and averaged over about 0.1 eV, is highest (1.82) at −1.15 eV. It stays above half of that from −1.33 to −0.98 eV. Within 1.5 eV of the Fermi level it is lowest (0.34) at +0.15 eV."]}, "run_times": {"this_property": ["Our DFT code, r²SCAN single point with density of states (10 atoms, 294 k-points, 2,028-point k-mesh for the density of states, spin-polarised): 2.1 min on 16 vCPUs (AMD EPYC)."]}}